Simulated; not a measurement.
{"formula": "YCuMo2O8", "space_group": "P1", "property": "band gap under pressure", "method": {"name": "r²SCAN, from cells of slightly less and more volume with the shape and atoms relaxed, at 0 K", "program": "dft", "known_error": "In our tests of r²SCAN on nine mostly stiff crystals without moments, the gap's dE/d ln V was on average 1.0 eV from the measured one and its dE/dP 7 meV per GPa, though a soft crystal's error per GPa can be many times that."}, "notes": ["The remaining notes are on the crystal's structure and ground state.", "r²SCAN binds monovalent Cu in oxides too weakly against divalent Cu and the metal, by about 0.1 eV for each Cu atom in our test against measurement. So it makes Cu₂O unstable against CuO and Cu, though the real one is stable.", "r²SCAN puts Cu's and Ag's filled d levels too high, so such a compound's gap is typically 0.8 to 1.5 eV too narrow, and can close."], "values": {"gap_slope_with_pressure_meV_per_GPa": -45.6, "gap_slope_with_log_volume_eV": 3.7, "least_direct_gap_slope_with_log_volume_eV": 3.3, "hydrostatic_bulk_modulus_GPa": 81.2}, "structure": {"cell": {"a": 4.969, "b": 6.018, "c": 6.021, "alpha": 110.29, "beta": 92.6, "gamma": 112.93}, "sites": [["Y", "1a", 0, 0, 0], ["Cu", "1a", 0.4679, 0.9774, 0.4688], ["Mo", "1a", 0.238, 0.4697, 0.6744], ["Mo", "1a", 0.763, 0.5289, 0.328], ["O", "1a", -0.0016, 0.2527, 0.7883], ["O", "1a", 0.0394, 0.6957, 0.6719], ["O", "1a", 0.4473, 0.29, 0.5214], ["O", "1a", 0.4948, 0.2705, 0.0695], ["O", "1a", 0.5108, 0.7287, 0.9318], ["O", "1a", 0.5558, 0.7111, 0.4777], ["O", "1a", 0.9619, 0.3027, 0.3321], ["O", "1a", 1.0157, 0.7519, 0.2206]], "relaxed_in": "r²SCAN", "starting_structure": "a calculated one from the Alexandria database"}, "ground_state": {"method": "r²SCAN", "program": "dft", "energy_above_hull_meV_per_atom": 29, "band_gap_eV": 0.89, "magnetic_order": "none"}, "notes_on_the_results": {"notes": ["With 2% less and more volume (steps of 0.02 in ln V), and the shape and atoms relaxed, the pressure changes by +1.66 and −1.59 GPa, which is a bulk modulus of 81.2 GPa. Each 1% of volume changes a by 0.28%, b by −0.01% and c by 0.62%, and the angles too.", "The r²SCAN gap changes by −76 meV when squeezed and by +72 meV when stretched, so dE/d ln V is 3.70 eV and dE/dP is −45.6 meV per GPa.", "The least direct gap changes by −67 meV when squeezed and by +65 meV when stretched, so its dE/d ln V is 3.30 eV and its dE/dP is −40.7 meV per GPa.", "The remaining notes are on the crystal's structure and ground state.", "Another structure of this formula, in space group Pbca, lies 26 meV per atom below the crystal."]}, "run_times": {"this_property": ["r²SCAN relaxation in a fixed cell, 11 runs (12 atoms, 252 k-points): from 18 s (1 step) to 58 s (6 steps) on 16 vCPUs (AMD EPYC), summing to 7.3 min.", "r²SCAN single point with band energies, 3 runs (12 atoms, 175 k-points): from 13 s (bands at 108 k-points) to 18 s (bands at 126 k-points) on 16 vCPUs (AMD EPYC), summing to 46 s.", "Together these used 2.2 vCPU-hours."]}}